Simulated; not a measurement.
{"formula": "Li2SrCaBr6", "space_group": "R3", "property": "relaxed structure and formation energy", "method": {"name": "r²SCAN+rVV10", "program": "dft"}, "notes": ["A learned potential took the relaxation's first steps, and DFT finished it. No distortion of lower symmetry was looked for, except any that an order of spins or orbitals brings, so the crystal may be unstable against one.", "The hull is built from a list of measured and predicted phases of these elements, in the same method. Most of those were relaxed by a learned potential and then loosely by DFT, which in a few left the potential's cell as it was.", "A label such as Li1 counts that element's sites, in the structure's order.", "The formation energy is relative to bcc Li, fcc Sr (ferromagnetic in r²SCAN+rVV10, unlike the real metal; the moments lower that metal by about 8 meV per Sr atom), fcc Ca and solid Br₂.", "Our list of phases has no other structure of this formula, so none was compared.", "The gap of a halide in r²SCAN+rVV10 is typically 25 to 35% too narrow, by our tests."], "structure": {"cell": {"a": 7.143, "c": 19.249}, "sites": [["Li", "3a", 0, 0, 0], ["Li", "3a", 0, 0, 0.4961], ["Sr", "3a", 0, 0, 0.1996], ["Ca", "3a", 0, 0, 0.6939], ["Br", "9b", 0.0034, 0.3655, 0.7582], ["Br", "9b", 0.0069, 0.6171, 0.2604]], "relaxed_in": "r²SCAN+rVV10", "before_relaxation": {"source": "a calculated one from the Alexandria database", "space_group": "R3", "cell": {"a": 7.258, "c": 19.641}, "sites": [["Li", "3a", 0, 0, 0], ["Li", "3a", 0, 0, 0.4966], ["Sr", "3a", 0, 0, 0.2006], ["Ca", "3a", 0, 0, 0.6958], ["Br", "9b", 0.0048, 0.3626, 0.7618], ["Br", "9b", 0.0093, 0.6235, 0.2643]]}}, "values": {"formation_energy_eV_per_atom": -2.081, "energy_above_hull_meV_per_atom": 34, "cohesive_energy_eV_per_atom": 3.71, "band_gap_eV": 5.33, "gap_is_direct": true, "least_direct_gap_eV": 5.33, "density_g_per_cm3": 3.64, "volume_Å3_per_atom": 28.35, "magnetic_order": "none", "dimensions_of_bonding": 3, "is_polar": true, "nearest_neighbours_Å": {"Li–Br": 2.66, "Ca–Br": 2.88, "Sr–Br": 3.0}, "neighbours": {"Li1": "6 Br (3 at 2.66 and 3 at 2.87 Å) [LiBr₆ octahedron, angles 86 to 95°]", "Li2": "6 Br (3 at 2.68 and 3 at 2.88 Å) [LiBr₆ octahedron, angles 82 to 96°]", "Sr": "6 Br (3 at 3.00 and 3 at 3.07 Å) [SrBr₆ octahedron, angles 79 to 106°]", "Ca": "6 Br (3 at 2.88 and 3 at 2.91 Å) [CaBr₆ octahedron, angles 81 to 103°]", "Br1": "2 Li at 2.68 and 2.87 Å, 1 Ca at 2.88 Å and 1 Sr at 3.07 Å", "Br2": "2 Li at 2.66 and 2.88 Å, 1 Ca at 2.91 Å and 1 Sr at 3.00 Å"}, "shortest_distances_of_other_pairs_Å": {"Li–Ca": 3.81, "Li–Sr": 3.84}, "lowest_mixture_of_other_formulas": [{"formula": "LiSrBr3", "space_group": "Pnma", "share_of_atoms": 0.5, "formation_energy_eV_per_atom": -2.155, "structure_is_from": "our own calculations"}, {"formula": "CaBr2", "space_group": "R-3m", "share_of_atoms": 0.3, "formation_energy_eV_per_atom": -2.298, "structure_is_from": "Alexandria"}, {"formula": "LiBr", "space_group": "Fm-3m", "share_of_atoms": 0.2, "formation_energy_eV_per_atom": -1.736, "structure_is_from": "the Materials Project"}], "energy_above_that_mixture_meV_per_atom": 34}, "notes_on_the_results": {"notes": ["Through its 6 Br, Li1 shares a face with 1 Sr, edges with 3 Ca, and corners with 6 Li (Li–Br–Li 138 to 145°) and 3 Sr. Through its 6 Br, Li2 shares a face with 1 Ca, edges with 3 Sr, and corners with 6 Li (Li–Br–Li 138 to 145°) and 3 Ca. Through its 6 Br, Sr shares a face with 1 Li, edges with 3 Li, and corners with 3 Li and 6 Ca. Through its 6 Br, Ca shares a face with 1 Li, edges with 3 Li, and corners with 3 Li and 6 Sr.", "The CaBr₂ in the mixture lies 7 meV per atom below a measured form, which is in space group Pnnm (COD 4031227).", "No moments survive from a start with parallel spins.", "The band gap is direct, at Γ."], "on_the_method": {"known_error": "On compounds with a large volume per atom in our tests, it missed measured formation enthalpies by 0.06 eV per atom and volumes by 1.7% on average. Its competing phases and elements may have used any of our builds. Put on one zero, their energies agreed within 0.13 meV per atom in nine of ten, but about one magnetic run in fifty ended in another state."}}, "run_times": {"relaxation_and_ground_state": ["The learned potential PET-MAD, first guess at the structure, which DFT may not use (10 atoms): 12 s on 4 vCPUs (AMD EPYC).", "r²SCAN+rVV10 single point, 2 runs (10 atoms): 17 s (162 k-points) and 23 s (50 k-points, spin-polarised) on 4 vCPUs (Intel Xeon).", "r²SCAN+rVV10 relaxation (10 atoms, 50 k-points, 6 steps): 11 s on 16 vCPUs (Intel Xeon).", "r²SCAN+rVV10 single point with band energies, 2 runs (10 atoms, 50 k-points): 8 s (bands at 3 k-points) and 32 s (bands at 40 k-points) on 4 vCPUs (Intel Xeon).", "Together these used 9.1 vCPU-minutes."]}}